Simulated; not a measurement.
{"defect": "interstitial O", "place": "0.1 Å into the amorphous SiO₂ from interface 1, 4H-SiC(1-100) under SiO₂", "stack": "SiO₂ on 4H-SiC(1-100)", "series": ["interstitial O in a stack of SiO₂ on 4H-SiC(1-100), by its depth at interface 1, 4H-SiC(1-100) under SiO₂"], "model": "The clean cell has 265 atoms and is 12.3 × 10.1 Å in the plane. It repeats 13 Å of 4H-SiC and 12 Å of amorphous SiO₂, with no vacuum. In the plane the 4H-SiC has r²SCAN's lattice constant (a = 3.078 Å). The film is one small, fully bonded network of about 2.2 g/cm³, which stands in for the glass. Interface 1 has seven Si–O, four C–Si and three C–O bonds to the film. Interface 2 has seven Si–O, five C–Si and two C–O bonds to the film. The cell is one of 48 networks that were annealed by switching bonds under a model of springs, with four H atoms on chosen sorts of site. The learned potential PET-MAD relaxed the lowest, and r²SCAN chose among eight for a low energy, a clean gap, a small field in the channel and a usual density. The cell was aged until 47 anneals and pushes with PET-MAD proposed nothing that r²SCAN put 0.01 eV lower. r²SCAN then relaxed its atoms and its period. A real interface has many local structures, and this is only one.", "method": "Plane-wave PAW DFT in our DFT code, with waves that fade out about a cutoff of 510 eV and end at 561, the one k-point (¼, ¼, ¼) and 0.01 eV of Gaussian smearing. The meta-GGA r²SCAN and the screened hybrid HSE06 each relaxed all the atoms, at a fixed lattice. The learned potential PET-MAD, which knows no charge, relaxed 78 starts near this site and proposed 22 forms. Rough neutral single points, and then the relaxed states' orbitals, suggested which charges could be stable with the Fermi level between about -1.6 and 4.7 eV on HSE06's scale below. No charge past ±4 was tried, nor past ±2 in a cell that differs from the clean one only by an O atom or an added H. r²SCAN relaxed the likeliest forms, and some that were built by rule, with the charge +2, +1, 0, −1 or −2. In each charge that it held, it also relaxed any new form among the lowest two that another learned potential found from those forms and 32 or more distortions. That search had two rounds, whose starts and forms are counted together, repeats included. The second had more and other distortions, and handed up to twice as many forms to r²SCAN. HSE06 relaxed the lowest of them and further starts, with the charge +1, 0, −1 or −2. Each charge's lowest state was then solved again, in every functional, with a free spin and a search for lower electronic states. A charge counts only if it stays at the defect. Its periodic images are removed by this study's own solution of Komsa and Pasquarello's model, with a Gaussian charge and a fitted dipole between layers of calculated permittivity, lined up at the far atoms. As a check, HSE06 relaxed each state again in a cell of twice the area, without that search. A layer's band edges are calculated apart, in the same functional on a k-mesh, and lined up by the potential at its inner atoms. They are the bulk material's, and lack a thin layer's confinement, though a monolayer's are those of the lone sheet. A crystal's have r²SCAN's shift from spin–orbit coupling, which nothing else has, and a glass's lie in the tails of its bands. No energy has vibrations or temperature.", "known_errors": "Against 10 measured levels of dangling bonds at Si and SiC under SiO₂, HSE06 was 0.58 eV off on average (28% of the gap). That failed our check, as it did no better between like cases than predicting no change. On Si its +1/0 levels were on average 0.31 eV too low (28%), and its 0/−1 levels 0.13 eV too high (12%). On SiC those of a C adatom over a second-layer C, which may not be the measured centre, were 2.01 eV too high (62%). On the hollow site, which was tried afterwards, its +1/0 level was 0.43 eV too low (13%), and its 0/−1 level 0.92 eV too high (28%). Against 46 measured levels of main-group defects in bulk crystals, placed in the middle of such stacks' channels, HSE06 gave a value for 43, and was 0.13 eV off on average (7% of the gap). That missed our marks, but beat predicting no change between like cases. Against 24 measured levels of transition metals placed likewise, HSE06 was 0.18 eV off on average (13% of the gap). That passed our check. Against 9 measured levels in insulators, which are less surely assigned, HSE06 gave a value for 7, and was 0.54 eV off on average (8% of the insulator's calculated gap), mostly too low. That missed our marks, but beat predicting no change between like cases. Against 36 measured valence offsets at insulators, HSE06 was 0.73 eV off on average (36% of their size), mostly too low. That missed our marks, but beat predicting no change between like cases. HSE06's isotropic hyperfine couplings were a median of 22% from 9 measured ones. That missed our marks, but beat predicting no change between like cases. A 4×4 k-mesh moved r²SCAN's formation energies of seven defects by up to 0.03 eV (about 1%) in a stack on Si that is 12 Å wide, and a Si vacancy's by 0.18 eV (about 5%) in one of 11 Å. The search for forms had one round unless the method says two, and it can miss a lower one, above all in a glass. After one round, a harder search put some charge over 0.1 eV lower in r²SCAN in 18 of 70 random defects, by 0.55 eV on average (19% of those formation energies) and up to 1.3. After two, a third round did so in 8 of 50 others, by 0.47 eV on average (23% of those formation energies) and up to 1.0. A state with fewer than two unpaired electrons had our DFT code's light search for lower electronic states, and its standard one lowered none of 180 such states. In 139 defects, VASP's r²SCAN levels on the same structures differed by 0.02 eV on average (0.8% of the first layer's HSE06 gap).", "notes": ["In HSE06's charge −1 and −2 the added atom has displaced one of the stack's own, which leaves O261 as the interstitial. ", "A cell of twice the area moves HSE06's energy of charge −2 by +0.17 eV, so the values aren't converged to better than that.", "The defect may have further levels in its own layer's wider gap, since a charge whose orbital lies in the bands of 4H-SiC can't be kept on it here.", "In charge −1 it lies 3.1 Å into the amorphous SiO₂ from interface 1, 4H-SiC(1-100) under SiO₂.", "In charge −2 it lies 3.1 Å into the amorphous SiO₂ from interface 1, 4H-SiC(1-100) under SiO₂."], "conventions": "Edges, levels and orbitals count from each functional's own valence edge of 4H-SiC, where that layer comes nearest to the defect. A formation energy has the Fermi level there, and exchanges atoms with O₂ molecules. Atoms keep their numbers in the clean stack. The near atoms' places count from the defect's centre, with z across the layers. Each is at its periodic image nearest that, so a bond may cross the cell's edge. An IAO charge is an atom's charge in our DFT code's intrinsic atomic orbitals. A distortion includes any shift of whole layers against each other, which so small a cell can exaggerate.", "band_edges_eV": {"HSE06": {"4H-SiC": {"valence": 0.0, "conduction": 3.13}, "amorphous SiO₂": {"valence": -2.15, "conduction": 5.32}}, "HISS": {"4H-SiC": {"valence": 0.0, "conduction": 3.67}, "amorphous SiO₂": {"valence": -2.48, "conduction": 6.06}}, "TASK": {"4H-SiC": {"valence": 0.0, "conduction": 2.96}, "amorphous SiO₂": {"valence": -1.96, "conduction": 6.54}}, "r²SCAN": {"4H-SiC": {"valence": 0.0, "conduction": 2.6}, "amorphous SiO₂": {"valence": -1.73, "conduction": 4.63}}, "G₀W₀ from HSE06, in the bulk crystal, on HSE06's scale, with no like correction to the defect's levels": {"known_error": "G₀W₀'s edges aren't shown to be better than the hybrids'. It has no vertex terms or vibrations, its gap of Si is 1.41 eV, or 26% over the 1.12 measured at room temperature, and a start from r²SCAN made seven crystals' gaps 6 to 15% narrower.", "4H-SiC": {"valence": -0.68, "conduction": 3.01}}}, "lowest held charges as the Fermi level rises through the gap of 4H-SiC": {"HSE06": ["0", "−2"], "HISS": ["0", "−2"], "TASK": ["0", "−2"], "r²SCAN": ["0", "−2"]}, "charge_transition_levels": [{"charges": "0/−1", "eV": {"HSE06": 3.12, "HISS": 3.48, "TASK": 2.51, "r²SCAN": 2.42}, "against 4H-SiC": {"in the gap": ["HSE06", "HISS", "TASK", "r²SCAN"]}, "in_HSE06": {"both_charges_can_be_the_lowest": false, "mass_weighted_distortion_angstrom_root_u": 14.6, "note": "The two charges differ in their bonds, so the distortion and any relaxation energy include that rebonding, which may have a barrier.", "from the edges of 4H-SiC, eV": {"over_valence": 3.12, "under_conduction": 0.01}, "from the edges of amorphous SiO₂, eV": {"over_valence": 5.28, "under_conduction": 2.2}, "eV in a cell of twice the area": 3.22}}, {"charges": "0/−2", "eV": {"HSE06": 2.58, "HISS": 2.99, "TASK": 2.06, "r²SCAN": 2.03}, "against 4H-SiC": {"in the gap": ["HSE06", "HISS", "TASK", "r²SCAN"]}, "in_HSE06": {"both_charges_can_be_the_lowest": true, "mass_weighted_distortion_angstrom_root_u": 14.7, "note": "The two charges differ in their bonds, so the distortion and any relaxation energy include that rebonding, which may have a barrier.", "from the edges of 4H-SiC, eV": {"over_valence": 2.58, "under_conduction": 0.55}, "from the edges of amorphous SiO₂, eV": {"over_valence": 4.73, "under_conduction": 2.74}, "eV in a cell of twice the area": 2.67}}, {"charges": "−1/−2", "eV": {"HSE06": 2.04, "HISS": 2.51, "TASK": 1.62, "r²SCAN": 1.64}, "against 4H-SiC": {"in the gap": ["HSE06", "HISS", "TASK", "r²SCAN"]}, "in_HSE06": {"both_charges_can_be_the_lowest": false, "mass_weighted_distortion_angstrom_root_u": 1.2, "from the edges of 4H-SiC, eV": {"over_valence": 2.04, "under_conduction": 1.1}, "from the edges of amorphous SiO₂, eV": {"over_valence": 4.19, "under_conduction": 3.28}, "at the fixed atoms of charge −1": {"vertical_level_eV": 2.58}, "at the fixed atoms of charge −2": {"vertical_level_eV": 1.48, "relaxation_energy_eV": 0.56}, "eV in a cell of twice the area": 2.12}}], "U = E(q+1) + E(q−1) − 2E(q), in eV, by q": {"−1": {"HSE06": -1.08, "HISS": -0.97, "TASK": -0.89, "r²SCAN": -0.78}}, "charge_states": [{"charge": "0", "formation_energy_eV": {"HSE06": -1.67, "HISS": -1.87, "r²SCAN": -1.81}, "in_HSE06": {"net_spin_moment_mu_B": 0, "atoms": [{"atom": "O266", "bonds_angstrom": {"C144": 1.439, "Si192": 1.629}, "bond_angles_degrees": [119.4], "iao_charge": -0.66}, {"atom": "C144", "bonds_angstrom": {"O266": 1.439, "Si142": 1.868, "Si131": 1.873, "Si132": 1.874}, "bond_angles_degrees": [104.0, 104.7, 110.6, 110.9, 111.6, 114.6], "iao_charge": -0.59, "iao_charge_in_the_clean_stack": -1.11}, {"atom": "Si192", "bonds_angstrom": {"O261": 1.585, "O266": 1.629, "O225": 1.636, "O210": 1.644}, "bond_angles_degrees": [102.4, 107.5, 109.2, 110.3, 111.7, 115.8], "iao_charge": 1.79, "iao_charge_in_the_clean_stack": 1.64}], "new_bonds_angstrom": {"C144–O266": 1.44, "Si192–O266": 1.63}, "broken_bonds_angstrom": {"C144–Si192": 2.65}, "largest_move_of_a_host_atom_angstrom": {"within 5 Å": 0.76, "beyond": 0.19}, "included_correction_for_periodic_images_eV": 0.0, "near_atoms_angstrom": {"O266": [0.0, 0.0, 0.0], "C144": [-0.13, -0.4, -1.38], "Si192": [1.24, -0.56, 0.89], "O261": [0.94, 0.04, 2.32], "Si132": [1.4, 0.3, -2.2], "Si142": [-0.19, -2.27, -1.32], "O210": [2.66, -0.09, 0.2], "O254": [0.12, 2.65, 0.48], "O230": [-2.3, -0.52, 1.32], "O225": [1.25, -2.2, 0.95], "Si131": [-1.68, 0.29, -2.16], "Si146": [-0.08, 2.87, -1.16], "C159": [1.36, -2.8, -0.38], "C150": [2.87, -0.38, -1.23], "Si169": [-3.27, 0.41, 0.41], "C134": [1.42, 2.2, -2.08], "C156": [-1.74, -2.83, -0.43]}}, "change of HSE06's formation energy in a cell of twice the area, eV": 0.0, "higher_forms_without_the_electronic_search": {"r²SCAN": [{"eV_higher": 2.58, "net_spin_moment_mu_B": 0, "new_bonds_angstrom": {"Si169–O266": 1.63, "Si177–O230": 1.66, "Si180–O266": 1.65, "Si189–O261": 1.81, "Si192–O230": 1.63}, "broken_bonds_angstrom": {"C144–Si192": 3.73, "Si169–O230": 3.96, "Si177–O261": 2.92, "Si180–O230": 3.76}}]}}, {"charge": "−1", "formation_energy_eV": {"HSE06": 1.45, "HISS": 1.61, "r²SCAN": 0.61}, "in_HSE06": {"net_spin_moment_mu_B": 1, "atoms": [{"atom": "O266", "bonds_angstrom": {"Si169": 1.625, "Si180": 1.642}, "bond_angles_degrees": [115.4], "iao_charge": -0.89}, {"atom": "C144", "bonds_angstrom": {"Si131": 1.831, "Si142": 1.84, "Si132": 1.841}, "bond_angles_degrees": [114.5, 115.5, 115.7], "iao_charge": -0.82, "iao_charge_in_the_clean_stack": -1.11}, {"atom": "Si192", "bonds_angstrom": {"O261": 1.602, "O230": 1.632, "O225": 1.658, "O210": 1.659}, "bond_angles_degrees": [103.4, 105.1, 107.4, 112.1, 113.5, 115.6], "iao_charge": 1.76, "iao_charge_in_the_clean_stack": 1.64}, {"atom": "Si169", "bonds_angstrom": {"O249": 1.599, "O266": 1.625, "O215": 1.632, "C143": 1.865}, "bond_angles_degrees": [104.9, 105.1, 105.1, 105.6, 113.6, 122.9], "iao_charge": 1.66, "iao_charge_in_the_clean_stack": 1.65}, {"atom": "O230", "bonds_angstrom": {"Si192": 1.632, "Si177": 1.642}, "bond_angles_degrees": [120.4], "iao_charge": -0.93, "iao_charge_in_the_clean_stack": -0.9}, {"atom": "Si177", "bonds_angstrom": {"O216": 1.573, "O236": 1.632, "O219": 1.634, "O230": 1.642}, "bond_angles_degrees": [101.2, 106.6, 107.9, 111.2, 113.8, 116.3], "iao_charge": 1.82, "iao_charge_in_the_clean_stack": 1.86}, {"atom": "O261", "bonds_angstrom": {"Si192": 1.602, "Si189": 1.789}, "bond_angles_degrees": [144.1], "iao_charge": -0.92, "iao_charge_in_the_clean_stack": -0.9}, {"atom": "Si180", "bonds_angstrom": {"O211": 1.585, "O266": 1.642, "O200": 1.667, "C156": 1.84}, "bond_angles_degrees": [105.2, 106.2, 108.0, 111.0, 111.6, 114.3], "iao_charge": 1.64, "iao_charge_in_the_clean_stack": 1.63}], "new_bonds_angstrom": {"Si169–O266": 1.63, "Si177–O230": 1.64, "Si180–O266": 1.64, "Si189–O261": 1.79, "Si192–O230": 1.63}, "broken_bonds_angstrom": {"C144–Si192": 3.62, "Si169–O230": 3.97, "Si177–O261": 2.91, "Si180–O230": 3.76}, "largest_move_of_a_host_atom_angstrom": {"within 5 Å": 2.81, "beyond": 2.64}, "hirshfeld_spins": {"C144": 0.6}, "hyperfine_couplings_MHz": [{"atom": "C144", "isotope": "C-13", "isotropic": 103.7, "principal_values": [38.4, 38.5, 234.3]}, {"atom": "Si131", "isotope": "Si-29", "isotropic": 33.4, "principal_values": [32.2, 32.7, 35.3]}, {"atom": "Si132", "isotope": "Si-29", "isotropic": 31.9, "principal_values": [30.6, 31.2, 34.0]}, {"atom": "Si142", "isotope": "Si-29", "isotropic": 31.1, "principal_values": [29.7, 30.3, 33.2]}], "localised_orbitals": [{"eV": 2.53, "spin": "down", "filling": 0.0, "share_on_the_near_atoms": 0.59, "largest_shares": {"C144": 0.55}}], "included_correction_for_periodic_images_eV": 0.12, "near_atoms_angstrom": {"C144": [-0.15, -0.35, -1.4], "O230": [0.46, 0.02, 1.81], "Si142": [-0.16, -2.18, -1.15], "Si132": [1.41, 0.35, -2.07], "Si192": [1.9, -0.72, 1.55], "O254": [0.09, 2.57, 0.4], "O266": [-2.27, -0.53, 1.29], "Si131": [-1.68, 0.34, -2.14], "O210": [2.76, -0.07, 0.29], "O225": [1.58, -2.28, 1.1], "C159": [1.42, -2.76, -0.25], "C150": [2.89, -0.35, -1.13], "Si146": [-0.09, 2.9, -1.21], "Si169": [-3.23, 0.43, 0.4], "Si177": [-0.16, 0.14, 3.32], "C156": [-1.75, -2.81, -0.4], "C134": [1.43, 2.25, -2.09], "C143": [-3.23, -0.31, -1.31], "Si180": [-2.54, -2.14, 1.12], "O215": [-2.93, 2.02, 0.17], "O236": [-1.33, 1.27, 3.26], "O261": [2.65, -0.54, 2.95], "O219": [-0.62, -1.36, 3.79], "O211": [-2.16, -2.92, 2.45], "O216": [0.91, 0.49, 4.42], "O249": [-4.66, 0.37, 1.13], "O200": [-4.18, -2.37, 0.9], "Si189": [2.58, 0.27, 4.54]}}, "change of HSE06's formation energy in a cell of twice the area, eV": 0.09, "higher_forms_without_the_electronic_search": {"r²SCAN": [{"eV_higher": 0.3, "net_spin_moment_mu_B": 1, "new_bonds_angstrom": {"Si169–O266": 1.59, "Si170–O266": 1.68}, "broken_bonds_angstrom": {"C143–Si169": 3.14}}, {"eV_higher": 0.96, "net_spin_moment_mu_B": 1, "new_bonds_angstrom": {"Si142–O266": 1.75, "Si192–O266": 1.59}, "broken_bonds_angstrom": {"C144–Si192": 3.18}}, {"eV_higher": 2.24, "net_spin_moment_mu_B": 1, "new_bonds_angstrom": {"Si131–O266": 1.79, "Si169–O266": 1.78}}]}}, {"charge": "−2", "formation_energy_eV": {"HSE06": 3.49, "HISS": 4.11, "r²SCAN": 2.25}, "in_HSE06": {"net_spin_moment_mu_B": 0, "atoms": [{"atom": "O266", "bonds_angstrom": {"Si169": 1.626, "Si180": 1.639}, "bond_angles_degrees": [115.0], "iao_charge": -0.89}, {"atom": "C144", "bonds_angstrom": {"Si131": 1.776, "Si132": 1.786, "Si142": 1.791}, "bond_angles_degrees": [111.5, 112.0, 112.1], "iao_charge": -1.19, "iao_charge_in_the_clean_stack": -1.11}, {"atom": "Si192", "bonds_angstrom": {"O261": 1.616, "O230": 1.629, "O225": 1.655, "O210": 1.656}, "bond_angles_degrees": [101.7, 105.2, 108.2, 110.6, 115.2, 116.2], "iao_charge": 1.76, "iao_charge_in_the_clean_stack": 1.64}, {"atom": "Si169", "bonds_angstrom": {"O249": 1.606, "O266": 1.626, "O215": 1.635, "C143": 1.859}, "bond_angles_degrees": [103.7, 104.4, 105.4, 106.8, 113.2, 123.6], "iao_charge": 1.66, "iao_charge_in_the_clean_stack": 1.65}, {"atom": "O230", "bonds_angstrom": {"Si177": 1.628, "Si192": 1.629}, "bond_angles_degrees": [121.9], "iao_charge": -0.92, "iao_charge_in_the_clean_stack": -0.9}, {"atom": "Si177", "bonds_angstrom": {"O216": 1.576, "O230": 1.628, "O236": 1.633, "O219": 1.637}, "bond_angles_degrees": [100.9, 106.8, 108.7, 110.9, 113.9, 115.8], "iao_charge": 1.82, "iao_charge_in_the_clean_stack": 1.86}, {"atom": "O261", "bonds_angstrom": {"Si192": 1.616, "Si189": 1.774}, "bond_angles_degrees": [144.1], "iao_charge": -0.92, "iao_charge_in_the_clean_stack": -0.9}, {"atom": "Si180", "bonds_angstrom": {"O211": 1.592, "O266": 1.639, "O200": 1.671, "C156": 1.835}, "bond_angles_degrees": [105.5, 105.5, 107.6, 109.8, 113.1, 114.7], "iao_charge": 1.63, "iao_charge_in_the_clean_stack": 1.63}], "new_bonds_angstrom": {"Si169–O266": 1.63, "Si177–O230": 1.63, "Si180–O266": 1.64, "Si189–O261": 1.77, "Si192–O230": 1.63}, "broken_bonds_angstrom": {"C144–Si192": 3.5, "Si169–O230": 3.97, "Si177–O261": 2.91, "Si180–O230": 3.78}, "largest_move_of_a_host_atom_angstrom": {"within 5 Å": 2.82, "beyond": 2.63}, "localised_orbitals": [{"eV": 1.72, "spin": "both", "filling": 1.0, "share_on_the_near_atoms": 0.59, "largest_shares": {"C144": 0.55}}], "included_correction_for_periodic_images_eV": 0.52, "near_atoms_angstrom": {"C144": [-0.16, -0.3, -1.28], "O230": [0.46, 0.04, 1.84], "Si142": [-0.16, -2.08, -1.16], "Si132": [1.34, 0.32, -2.04], "Si192": [1.88, -0.7, 1.54], "O254": [0.08, 2.6, 0.41], "Si131": [-1.61, 0.31, -2.1], "O266": [-2.29, -0.54, 1.32], "O210": [2.78, -0.07, 0.3], "O225": [1.56, -2.26, 1.1], "C159": [1.41, -2.75, -0.26], "C150": [2.88, -0.34, -1.13], "Si146": [-0.09, 2.88, -1.21], "Si169": [-3.22, 0.42, 0.39], "C156": [-1.74, -2.81, -0.41], "Si177": [-0.15, 0.14, 3.35], "C134": [1.42, 2.24, -2.09], "C143": [-3.22, -0.32, -1.31], "Si180": [-2.53, -2.15, 1.11], "O215": [-2.93, 2.02, 0.17], "O236": [-1.33, 1.27, 3.3], "O261": [2.65, -0.52, 2.95], "O219": [-0.62, -1.36, 3.82], "O211": [-2.16, -2.92, 2.45], "O216": [0.91, 0.48, 4.45], "O249": [-4.65, 0.37, 1.11], "O200": [-4.17, -2.38, 0.9], "Si189": [2.59, 0.28, 4.53]}}, "change of HSE06's formation energy in a cell of twice the area, eV": 0.17, "higher_forms_without_the_electronic_search": {"r²SCAN": [{"eV_higher": 0.7, "net_spin_moment_mu_B": 0, "new_bonds_angstrom": {"Si169–O266": 1.6, "Si170–O266": 1.66}, "broken_bonds_angstrom": {"C143–Si169": 2.97}}, {"eV_higher": 1.33, "net_spin_moment_mu_B": 0, "new_bonds_angstrom": {"Si137–O200": 1.65, "C155–Si180": 1.93, "Si169–O266": 1.63, "Si177–O230": 1.63, "Si180–O266": 1.66, "Si189–O261": 1.77, "Si192–O230": 1.63}, "broken_bonds_angstrom": {"Si137–C155": 2.65, "C144–Si192": 3.47, "Si169–O230": 3.96, "Si177–O261": 2.92, "Si180–O200": 2.94, "Si180–O230": 3.99}}, {"eV_higher": 1.98, "net_spin_moment_mu_B": 0, "new_bonds_angstrom": {"Si131–O266": 1.67, "Si169–O266": 1.67}, "broken_bonds_angstrom": {"C108–Si131": 2.66}}]}}], "to_add_to_HSE06's_formation_energies_eV": {"with O from amorphous SiO₂ that is in equilibrium with the element Si": 4.29}, "charges_tried_and_not_held": {"HSE06": {"+1": "a hole lay in the stack's own filled states, wholly or in part"}, "r²SCAN": {"+2": "a hole lay in the stack's own filled states, wholly or in part", "+1": "a hole lay in the stack's own filled states, wholly or in part"}}, "agreement_of_the_functionals": {"formation_energies_of_one_sign": "3 of 3"}, "run_times": ["r²SCAN relaxation in our DFT code (265 atoms): 40 s on 16 vCPUs (AMD EPYC).", "search of the defect's forms with the learned potential PET-MAD, 2 runs (266 atoms): 596 to 766 s each on 16 vCPUs (AMD EPYC).", "r²SCAN single point with a search for lower states in our DFT code (265 atoms): 95 s on 16 vCPUs (AMD EPYC).", "r²SCAN rough single points on the proposed forms in our DFT code, 3 runs (266 atoms): 73 to 118 s each on 16 vCPUs (AMD EPYC 9755, Intel Xeon 6975P-C).", "r²SCAN relaxation in our DFT code, 20 runs (265 to 266 atoms): 10 to 18 s each on one H100.", "relaxations with a learned potential, and not DFT, 6 runs (266 atoms): 7 to 21 s each on one shared H100.", "r²SCAN single point with a search for lower states in our DFT code, 3 runs (266 atoms): 11 to 13 s each on one H100.", "HSE06 relaxation in our DFT code (265 atoms): 244 s on 16 vCPUs (AMD EPYC).", "HSE06 single point with a search for lower states in our DFT code (265 atoms): 29 s on one H200.", "HSE06 relaxation in our DFT code, 9 runs (266 to 531 atoms): 13 to 61 s each on one H100.", "HSE06 single point with a search for lower states in our DFT code, 5 runs (266 atoms): 29 to 32 s each on one H100.", "HISS single point with a search for lower states in our DFT code, 4 runs (265 to 266 atoms): 43 to 60 s each on one H100.", "TASK single point with a search for lower states in our DFT code, 3 runs (266 atoms): 11 to 13 s each on one H100.", "TASK single point with a search for lower states in our DFT code (265 atoms): 78 s on 16 vCPUs (AMD EPYC)."]}